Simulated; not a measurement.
{"material": "amorphous Ge₅₀Sb₁₅Sn₅Te₃₀", "nominal_atomic_percent": {"Ge": 50.0, "Sb": 15.0, "Sn": 5.0, "Te": 30.0}, "how_its_cells_were_made": "A learned potential (a NEP) cooled 6 melts of about 100 atoms (starting temperature 1200 K) at 0.7 K/ps, under 0.3 GPa, and another, PET-MAD, annealed them. VASP, in r²SCAN+rVV10 without spin, then relaxed each glass's atoms and volume at 0 K. The melts were cooled under a load, which was chosen to bring six trial glasses near their measured densities. So fast a quench leaves more disorder than a real glass has, and the composition may really crystallise or unmix.", "cells": 6, "density": {"method": "The volume that VASP's r²SCAN+rVV10 gave after the learned potential's quench.", "known_error": "It was about 4% under the measured density in 32 chalcogenide glasses and films.", "g_per_cm3": 5.64}, "thermal_conductivity": {"method": "Calculated by the harmonic theory of Allen and Feldman, in r²SCAN+rVV10 without spin, by our plane-wave PAW DFT code. That relaxed each cell's atoms again at its volume, to 0.003 eV/Å, and found its force constants by perturbation theory, at 300 eV and Γ. They were interpolated to 4×4×4 wavevectors. The long-ranged forces of the Born charges are left out in every cell, where the filled and empty levels at that k-point, which may be a defect's, lie within 0.5 eV, and the levels there are smeared by 0.05 eV. A mode's diffusivity sums its couplings to the others by the heat flux, and we gave that sum's delta function a Gaussian's standard deviation of 0.35 to 0.39 meV, which is four spacings of the lower half of the modes. The modes have Bose–Einstein statistics, and the structure is frozen at every temperature. Anharmonicity, the long free paths of sound waves, any electrons' heat and a film's interfaces are left out.", "known_error": "It usually reads low, and it failed its check on changes. For about 35 chalcogenide glasses and films at room temperature, it gave a median of about 0.75 of the measured value, and 0.6 to 1.15 for eight in ten. Most bulk selenides read about 0.7, as did Ge₂Sb₂Te₅, the best-measured film, while one laboratory's films and two Te-rich glasses mostly read high. It followed the changes among bulk Ge–Ga–Se glasses, but among like tellurides it did worse than assuming none. Other temperatures are unchecked, and many such glasses soften or crystallise below 600 K.", "numerical_tests": "In tests on about ten chalcogenide cells, another k-point moved the value at 300 K by up to 4%, and the recommended 500 eV by about 1% at most. Leaving out the Born charges' forces lowered it by 2 to 6%. VASP's force constants, with our own sum, gave 7% more in one cell. Twice the atoms moved GeSe₂'s by −1 ± 3%.", "at_300_k_w_per_m_k": 0.183, "its_standard_error_over_the_cells": 0.003, "by_cell_at_300_k_w_per_m_k": {"1": 0.172, "2": 0.181, "3": 0.189, "4": 0.187, "5": 0.18, "6": 0.189}, "thermal_diffusivity_at_300_k_mm2_per_s": 0.134, "by_temperature_w_per_m_k": {"100 K": 0.166, "150 K": 0.176, "200 K": 0.18, "250 K": 0.182, "300 K": 0.183, "400 K": 0.184, "500 K": 0.185, "600 K": 0.185}}, "minimum_thermal_conductivity": {"method": "Cahill and Pohl's formula, for comparison, with the speeds of sound from Voigt's averages of VASP's r²SCAN+rVV10 elastic constants. For those a learned potential proposed how the ions follow a strain.", "known_error": "It reads high. For about 35 chalcogenides, the value at 300 K was a median 1.3 times the measured one, and 1.1 to 2.1 for eight in ten. Such cells' Young's moduli average about 14% under the measured ones, so the speeds are probably a little low.", "longitudinal_and_transverse_speeds_km_per_s": [2.98, 1.68], "at_300_k_w_per_m_k": 0.36, "at_high_temperature_w_per_m_k": 0.37}, "thermodynamics": {"method": "Our harmonic sums over the same r²SCAN+rVV10 modes of our DFT code, at constant volume.", "known_error": "They weren't checked against measurements. They leave out anharmonicity, expansion, the glass transition and the configurational entropy.", "heat_capacity_j_per_g_k": {"100 K": 0.188, "150 K": 0.218, "200 K": 0.232, "250 K": 0.239, "300 K": 0.243, "400 K": 0.247, "500 K": 0.249, "600 K": 0.25}, "vibrational_entropy_at_300_k_j_per_k_and_mole_of_atoms": 43.1, "zero_point_energy_mev_per_atom": 23.4}, "vibrations": {"method": "Our sums over the same harmonic r²SCAN+rVV10 modes and Allen–Feldman diffusivities of our DFT code, with the cells pooled. A participation ratio is 1 where all atoms share a mode's energy equally.", "known_error": "They weren't checked against measurements. In four cells of various glasses, VASP's wavenumbers agreed within about 5 cm⁻¹ (root mean square). So small a cell describes the lowest band poorly, and overstates a localised mode's participation ratio.", "columns": ["per cent of the modes", "their mean diffusivity in mm²/s", "per cent of the conductivity at 300 K", "their mean participation ratio at Γ"], "by_wavenumber_per_cm": {"0 to 20": [1.4, 0.703, 7.7, 0.25], "20 to 40": [7.9, 0.322, 19.8, 0.39], "40 to 60": [13.1, 0.235, 23.9, 0.45], "60 to 80": [14.6, 0.185, 20.9, 0.48], "80 to 100": [9.7, 0.127, 9.5, 0.39], "100 to 120": [5.8, 0.099, 4.4, 0.27], "120 to 140": [6.6, 0.084, 4.2, 0.27], "140 to 160": [7.8, 0.065, 3.8, 0.25], "160 to 180": [6.6, 0.043, 2.1, 0.21], "180 to 200": [5.9, 0.029, 1.3, 0.16], "200 to 220": [6.4, 0.024, 1.1, 0.12], "220 to 240": [4.9, 0.02, 0.7, 0.13], "240 to 260": [4.6, 0.017, 0.5, 0.11], "260 to 280": [3.7, 0.01, 0.2, 0.08], "280 to 300": [0.8, 0.004, 0.0, 0.05]}}, "run_times": ["r²SCAN+rVV10 relaxation, perturbation theory and Allen–Feldman sums in our DFT code, 6 runs (96 to 104 atoms): 749 to 1,009 s each on 16 vCPUs (AMD EPYC)."]}